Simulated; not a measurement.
{"property": "XPS core-level shifts at a defect", "host": "diamond", "formula": "C", "space_group": "Fd-3m", "defect": "Zr on a site of C", "symbol": "Zr_C(0)", "charge": 0, "series": ["Core-level shifts of the host's atoms around a guest on a site of C in diamond"], "method": "Every value is calculated by DFT, and not measured, in the plane-wave PAW program VASP 6.6.1. The cell has 216 sites, on a lattice from r²SCAN in our DFT code, with one mean-value k-point, a cutoff of 410 eV and the PAW files C and Zr_sv. The start is the lowest state of this charge in an earlier search of many sites, shapes and spins, in r²SCAN and HSE06. Its relaxation is in the meta-GGA r²SCAN, as a closed shell. That state's bonds, charges and core levels are used to choose at most three atoms, within 5.5 Å of the defect. On that structure, r²SCAN, the screened hybrid HSE06 and the GGA PBEsol give each one's binding energy as the difference of two total energies (ΔSCF), without and with a whole core hole. Its electron leaves the cell, the valence electrons relax, and the atoms and the other core electrons are held. The hole has no spin, and there is no spin–orbit coupling. Such an energy holds a constant of the PAW file, so only its shift is given, from a reference in the same supercell. Our own code aligns each cell with the perfect one by its far atoms' core levels, and takes out the potential of a charged defect's images, as Kumagai and Oba's point charges (Phys. Rev. B 89, 195205) in the crystal's calculated static permittivity. The warm-ups start from neutral atoms' density, which in a charged cell draws a harmless warning from VASP's mixer (BRMIX).", "definitions": "A positive shift is to a higher binding energy. It's that between two peaks of one sample, with one Fermi level, in the limit of few defects. A defect that moves the Fermi level also moves all the peaks together, which isn't counted. A charged defect's own potential is counted, with no screening by free carriers or by a nearby defect of the other sign. The initial-state part is from the Kohn–Sham core level in the ground state, and the screening part is the rest, which is negative where the electrons screen the hole better than at the reference. The final state is the one that an SCF with a closed shell reached, and there are no satellites, widths or intensities. Few atoms lie beside a dilute defect, so a shift doesn't show that its peak could be seen. A small v is a vacancy.", "lab_check": "This method missed its lab check, whose mark was a mean miss of 25%. On 36 shifts of a host's atom with one or two known bonds changed, r²SCAN's mean miss was 0.63 eV, or 56% of the measured shifts' mean size (59% in HSE06 and 52% in PBEsol). Of the 34 that were measured at 0.3 eV or more, it gave 33 the right sign and 1 almost no shift, but it gave the smaller shift of Si–H in silicon the wrong sign. All are lines of O, C, Si, Ge or As, so no metal's line was checked, and none was measured at a lone defect in a bulk crystal. They are of the same bond at a surface, at an interface or in a film, where its strain, screening and charge differ. Our shift was too large in 13 of the 14 where our defect was charged (mostly O–H), and too small in 15 of the 22 where it was neutral. On 6 shifts between two forms of a guest, mostly in heavily doped or implanted samples, r²SCAN's mean miss was 2.55 eV (89%), with every sign right. Most of that miss is from two shifts in SiO₂ between forms of opposite charge, which it made about 2.5 times too large.", "known_error": "In our tests in r²SCAN, a cell about twice as large moved 35 shifts at 16 charged defects by a mean 0.02 eV (1.5% of their mean size) and at most 0.08, and 12 shifts at 6 neutral ones by a mean 0.04 eV (6%) and at most 0.15, at a deep defect in silicon. A cutoff of 600 eV with harder PAW files for the light elements moved 20 shifts by a mean 0.01 eV (0.7%). Like atoms' core levels in the perfect cells differ by up to 0.04 eV, and mostly by under 0.01, so a shift of under 0.1 eV means little. Searching 47 defects again, with three times the random moves, found a state that was over 0.1 eV lower at 5 of their 154 stable charges (3%), all in oxides.", "notes": ["A list of an atom's neighbours stops at twelve or fourteen, and may skip mere contacts, so more atoms can lie within its range of lengths.", "Zr's own line isn't given, as this defect is the reference for Zr's other forms in this crystal.", "With one k-point, atoms that should be alike beside a deep defect in silicon can differ in their places and shifts, and the most shifted of them is the one given. This host has shown the same error."], "lines": [{"line": "C 1s", "atom": "C5", "which": "the C whose bonds the defect changes most, or one of several such, which is on or near a site of its own, 2.1 Å from the nearest part of the defect", "neighbours_in_r²SCAN": "3 C at 1.51 Å and 1 Zr at 2.11 Å", "against": "the line of C in the perfect crystal", "shift_eV": {"r²SCAN": -2.22, "HSE06": -2.28, "PBEsol": -2.1}, "agreement_between_methods": "The three methods agree on the sign. They span 0.18 eV, or 8% of their mean size.", "parts_in_r²SCAN_eV": {"initial_state": -2.06, "screening": -0.16}, "alignment_and_images_included_in_r²SCAN_eV": 0.16, "reference_sites_in_r²SCAN": [{"neighbours": "4 C at 1.54 Å"}]}, {"line": "C 1s", "atom": "C10", "which": "of the C at and around the defect, the one with the largest positive initial-state shift, which is on or near a site of its own, 2.6 Å from the nearest part of the defect", "neighbours_in_r²SCAN": "4 C at 1.53 to 1.59 Å and 1 Zr at 2.58 Å", "against": "the line of C in the perfect crystal", "shift_eV": {"r²SCAN": 0.52, "HSE06": 0.58, "PBEsol": 0.52}, "agreement_between_methods": "The three methods agree on the sign. They span 0.06 eV, or 11% of their mean size.", "parts_in_r²SCAN_eV": {"initial_state": 0.68, "screening": -0.16}, "alignment_and_images_included_in_r²SCAN_eV": 0.16, "reference_sites_in_r²SCAN": [{"neighbours": "4 C at 1.54 Å"}]}], "structure_in_r²SCAN": {"shape": "One Zr lies 0.44 Å from a 4-fold site of C, with 12 C at 1.89 to 2.66 Å.", "largest_force_eV_per_Å": 0.02, "triplet_above_the_closed_shell_at_this_structure_and_k_point_eV": 3.56, "nearest_and_most_shifted_atoms": {"columns": "atom, x, y and z (Å from the defect's middle), and initial-state shift (eV; C 1s) from its own site in the perfect crystal, or for one of the defect's own atoms from its reference", "rows": ["Zr1 0.000 0.000 0.000 –", "C2 1.463 0.844 -0.842 -1.96", "C3 -0.844 -1.463 -0.842 -1.96", "C4 -0.842 0.841 1.466 -1.99", "C5 1.216 -1.216 1.223 -2.06", "C6 0.328 1.580 -1.577 +0.61", "C7 -1.580 -0.328 -1.577 +0.61", "C8 -1.579 1.579 0.333 +0.61", "C9 -0.614 0.614 -2.426 +0.68", "C10 -0.614 2.428 -0.610 +0.68", "C11 -2.429 0.614 -0.610 +0.68", "C12 2.122 -0.236 -1.584 -0.01", "C13 2.121 1.586 0.240 -0.01", "C14 0.236 -2.122 -1.584 -0.01", "C15 -1.586 -2.121 0.240 -0.01", "C16 0.235 1.586 2.126 -0.03"]}, "primitive_cell_Å": ["0.0000 1.7799 -1.7799", "-1.7799 -1.7799 0.0000", "0.0000 1.7799 1.7799"], "supercell_matrix": [[-3, 0, 3], [-3, 0, -3], [-3, -6, -3]], "nearest_image_Å": 10.7}, "run_times": ["r²SCAN relaxation in VASP, with core levels and a triplet's single point (216 atoms): 398 s on 16 vCPUs (AMD EPYC).", "r²SCAN relaxation of the perfect cell in VASP, with core levels and Bader charges (216 atoms): 156 s on 16 vCPUs (AMD EPYC).", "r²SCAN single point in VASP, and its Bader charges in critic2 (216 atoms): 141 s on 16 vCPUs (AMD EPYC).", "r²SCAN single points without a core hole and with each, in VASP, from a semilocal warm-up, 2 runs (216 atoms): 201 to 239 s each on 16 vCPUs (AMD EPYC).", "HSE06 single point without a core hole, in VASP, from a semilocal warm-up, 2 runs (216 atoms): 382 to 385 s each on 16 vCPUs (AMD EPYC).", "HSE06 single point with a core hole, in VASP, from a semilocal warm-up, 3 runs (216 atoms): 311 to 351 s each on 16 vCPUs (AMD EPYC).", "PBEsol single points without a core hole and with each, in VASP, from a semilocal warm-up, 2 runs (216 atoms): 156 to 170 s each on 16 vCPUs (AMD EPYC).", "PBEsol single point without a core hole, in VASP, from a semilocal warm-up (216 atoms): 80 s on 16 vCPUs (AMD EPYC)."]}